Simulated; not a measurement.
{"material": "TaIr₃ on BP(001)", "family": "metallic compounds on III–V and II–VI semiconductors", "design": {"semiconductor": "BP", "face": "(001)", "contact": "TaIr3"}, "name": "TaIr₃ on BP(001)", "semiconductor": "BP", "semiconductor_face": "(001)", "contact": "TaIr3", "contact_structure": "relaxed from COD 1538001", "contact_space_group": "Pm-3m", "spin": "none, so any magnetic order is left out", "terminating_element": null, "segregated_element": null, "method": "Periodic cells of alternating semiconductor and contact, each with two interfaces and its own orientation of the contact, which takes the strain. The learned potential PET-MAD chose each cell's endings and arrangement. Our DFT code then relaxed all but the semiconductor's middle in r²SCAN (PAW, 480 eV). A barrier joins r²SCAN's Fermi level to the bulk's HSE06 band edges through the electrostatic potential in that middle, with spin–orbit coupling in the valence edge. It and the interface energy are means of the cell's two interfaces. The interface energy is against the bulk semiconductor and the strained contact, whose strain energy is the learned potential's, at the chemical potentials given, which are in the middle of any range that is left free, and against the pure element for any added atoms. That with no reservoir has each cell at the potentials that favour it least, of those that the two crystals allow. A relaxation has settled once its forces are under 0.12 eV/Å and the next step promises under 0.03 eV, or once they are under 0.35 eV/Å and two steps have gained under 0.03 eV.", "check_against_measurements": {"summary": "This method failed its comparison with measurements on such contacts. Against 47 published barriers of cleanly laid contacts on III–V crystals, nearly all pure metals and two on an antimony-covered face, it was 0.30 eV off (root mean square), and 0.19 eV too low on average. The difference between two contacts on one crystal was 0.22 eV off, which is worse than the 0.17 eV of predicting none, though the difference between two semiconductors under one metal did beat that. These compounds, the ordered alloys and interface energies are unchecked. So these values are this method's, and aren't known to be a real contact's.", "properties": {}}, "notes": ["with one cell, the barrier is that of the arrangement found, and another search could give a different one", "every interface is clean and at 0 K; the search lets the outer 3 to 4 Å of each crystal mix, which for a reactive metal can take up most or all of the contact, as that may be only 11 Å thick", "the search is short and can miss the lowest arrangement, and the barriers have no image lowering or band bending", "the k-mesh is shifted to leave out the zone's centre, so states at a band's very edge aren't sampled; a negative barrier means that the Fermi level lies in the band, and its size is rough", "VASP supplied the band edges' small steps from the k-mesh to the true extrema, and the spin–orbit shift"], "caution": "Some of these results are doubtful; see the notes after them.", "electron_barrier_eV": 1.31, "hole_barrier_eV": 0.64, "hse06_band_gap_eV": 1.95, "interface_energy_J_per_m2": 1.91, "interface_energy_with_no_reservoir_J_per_m2": 2.67, "values_are": "means over the cells", "cells_without_a_result": 0, "barrier_standard_error_eV": 0.14, "barrier_standard_error_is": "from the 0.14 eV by which such a contact's cells usually scatter", "chemical_potentials_against_the_elements_eV": {"B": -0.48, "P": -0.48, "Ta": -1.5, "Ir": -0.5}, "cells": [{"contact_face": "(110)", "contact_strains_percent": [0.7, -5.1], "area_angstrom2": 61.6, "formula": "B54Ir40P62Ta12", "electron_barrier_eV": 1.31, "hole_barrier_eV": 0.64, "interface_energy_J_per_m2": 1.91, "rough_electron_barriers_at_the_semiconductors_upper_and_lower_faces_from_the_field_in_its_middle_eV": [1.23, 1.39], "k_mesh": [4, 4, 1], "largest_force_eV_per_angstrom": 0.065, "relaxation_settled": true, "thickest_mixed_layer_angstrom": 0.7, "contact_atoms": 52, "contact_atoms_over_3.6_angstrom_from_the_semiconductors": 30, "structure_from_the_learned_potential": {"lattice_angstrom": [[6.409, 0.0, 0.0], [0.0, 9.614, 0.0], [-2.64, -0.319, 35.268]], "species": ["Ir", "Ir", "Ir", "Ir", "Ir", "Ir", "Ir", "Ta", "Ir", "Ta", "Ir", "Ta", "P", "Ir", "Ir", "Ir", "Ir", "Ir", "P", "P", "P", "P", "P", "P", "B", "B", "B", "B", "B", "B", "P", "P", "P", "P", "P", "P", "B", "B", "B", "B", "B", "B", "P", "P", "P", "P", "P", "P", "B", "B", "B", "B", "B", "B", "P", "P", "P", "P", "P", "P", "B", "B", "B", "B", "B", "B", "P", "P", "P", "P", "P", "P", "B", "B", "B", "B", "B", "B", "P", "P", "P", "P", "P", "P", "B", "B", "B", "B", "B", "B", "P", "P", "P", "P", "P", "P", "B", "B", "B", "B", "B", "B", "P", "P", "P", "P", "P", "P", "B", "B", "B", "B", "B", "B", "P", "P", "P", "P", "P", "P", "B", "B", "B", "B", "B", "B", "P", "P", "P", "P", "P", "P", "P", "Ir", "Ir", "Ir", "Ir", "Ir", "Ir", "Ta", "Ir", "Ir", "Ta", "Ta", "Ir", "Ir", "Ir", "Ir", "Ir", "Ir", "Ta", "Ta", "Ta", "Ir", "Ir", "Ir", "Ir", "Ir", "Ir", "Ir", "Ir", "Ir", "Ta", "Ta", "Ta", "Ir", "Ir", "Ir"], "cartesian_positions_angstrom": [[3.386, 9.076, -14.893], [1.268, 2.646, -14.885], [3.4, 4.267, -14.868], [5.56, 5.863, -14.866], [1.28, 7.476, -14.805], [5.542, 1.056, -14.804], [3.348, 1.894, -13.514], [3.427, 6.536, -13.412], [1.278, 5.05, -13.438], [5.562, 3.465, -13.411], [5.546, 8.25, -13.418], [1.155, 0.32, -13.25], [3.55, 9.174, -12.575], [1.246, 2.674, -12.108], [3.506, 4.197, -12.084], [5.563, 5.97, -12.083], [1.451, 7.517, -11.982], [5.281, 1.013, -11.862], [4.785, 3.015, -10.418], [1.522, 9.478, -10.392], [1.594, 3.727, -10.136], [1.623, 6.154, -10.11], [4.863, 6.836, -10.114], [4.839, 9.242, -10.05], [6.347, 3.3, -9.146], [3.218, 3.211, -9.136], [3.147, 9.544, -9.137], [3.242, 6.416, -9.042], [0.042, 9.553, -9.047], [0.02, 6.446, -8.977], [3.167, 1.586, -8.034], [0.005, 1.63, -8.035], [3.279, 4.793, -7.943], [6.344, 4.823, -7.914], [3.169, 8.006, -7.903], [0.068, 8.018, -7.851], [4.795, 1.606, -6.878], [1.591, 1.605, -6.851], [1.61, 4.798, -6.837], [4.813, 8.017, -6.793], [4.804, 4.809, -6.747], [1.626, 8.011, -6.725], [1.605, 3.197, -5.695], [1.611, 6.388, -5.656], [1.605, 0.024, -5.663], [4.802, 3.186, -5.677], [4.803, 6.418, -5.648], [4.807, 0.019, -5.691], [3.21, 0.014, -4.537], [3.201, 3.197, -4.541], [3.205, 6.406, -4.52], [6.406, 0.01, -4.538], [6.411, 3.197, -4.544], [6.412, 6.406, -4.526], [3.205, 1.602, -3.399], [3.205, 4.807, -3.399], [3.205, 8.012, -3.399], [6.409, 1.602, -3.399], [6.409, 4.807, -3.399], [6.409, 8.012, -3.399], [4.807, 8.012, -2.266], [4.807, 1.602, -2.266], [4.807, 4.807, -2.266], [1.602, 8.012, -2.266], [1.602, 1.602, -2.266], [1.602, 4.807, -2.266], [4.807, 9.614, -1.133], [4.807, 3.205, -1.133], [4.807, 6.409, -1.133], [1.602, 9.614, -1.133], [1.602, 3.205, -1.133], [1.602, 6.409, -1.133], [0.0, 6.409, 0.0], [0.0, 0.0, 0.0], [0.0, 3.205, 0.0], [3.205, 6.409, 0.0], [3.205, 0.0, 0.0], [3.205, 3.205, 0.0], [0.0, 8.012, 1.133], [0.0, 1.602, 1.133], [0.0, 4.807, 1.133], [3.205, 8.012, 1.133], [3.205, 1.602, 1.133], [3.205, 4.807, 1.133], [1.602, 4.807, 2.266], [1.602, 8.012, 2.266], [1.602, 1.602, 2.266], [4.807, 4.807, 2.266], [4.807, 8.012, 2.266], [4.807, 1.602, 2.266], [1.602, 6.409, 3.399], [1.602, 0.0, 3.399], [1.602, 3.205, 3.399], [4.807, 6.409, 3.399], [4.807, 0.0, 3.399], [4.807, 3.205, 3.399], [3.199, 3.207, 4.532], [3.198, 6.41, 4.527], [3.195, -0.006, 4.529], [0.004, 3.205, 4.545], [0.008, 6.412, 4.54], [0.011, -0.001, 4.537], [3.2, 4.817, 5.663], [3.191, 8.005, 5.667], [3.182, 1.594, 5.653], [0.008, 4.815, 5.683], [0.018, 8.015, 5.68], [0.007, 1.592, 5.681], [4.778, 1.579, 6.755], [4.803, 8.014, 6.761], [4.795, 4.83, 6.795], [1.621, 4.814, 6.821], [1.613, 1.598, 6.844], [1.615, 8.006, 6.857], [4.794, 3.178, 7.847], [4.752, 9.589, 7.89], [4.81, 6.464, 7.93], [1.626, 3.227, 7.971], [1.638, 6.383, 8.006], [1.604, 9.611, 8.025], [6.365, 3.215, 8.97], [6.29, 9.6, 9.025], [3.268, 3.203, 9.084], [0.007, 6.394, 9.086], [3.247, 6.441, 9.138], [3.263, 9.59, 9.175], [6.237, 1.637, 10.093], [3.722, 4.814, 10.139], [6.079, 4.747, 10.152], [6.311, 8.019, 10.168], [3.434, 1.625, 10.262], [3.186, 8.006, 10.476], [1.572, 1.347, 11.272], [5.003, 7.388, 11.963], [4.949, 2.149, 11.99], [1.089, 8.745, 11.982], [0.696, 3.976, 12.098], [2.922, 5.478, 12.137], [0.755, 6.34, 13.422], [5.041, 4.762, 13.394], [5.063, 9.565, 13.452], [2.889, 3.155, 13.482], [2.944, 7.901, 13.479], [0.787, 1.565, 13.559], [5.044, 2.34, 14.795], [0.786, 8.75, 14.791], [5.055, 7.144, 14.839], [2.93, 0.74, 14.868], [2.887, 5.563, 14.887], [0.76, 3.957, 14.885], [5.049, 9.544, 16.222], [0.759, 6.351, 16.226], [2.902, 3.135, 16.217], [0.763, 1.545, 16.254], [2.904, 7.945, 16.23], [5.028, 4.746, 16.224], [0.764, 8.745, 17.607], [2.897, 5.545, 17.643], [5.03, 2.34, 17.635], [5.038, 7.146, 17.647], [0.759, 3.944, 17.634], [2.9, 0.732, 17.643], [2.911, 7.948, 19.06], [5.038, 4.75, 19.058], [0.756, 1.529, 19.026], [5.032, 9.542, 19.057], [0.768, 6.357, 19.05], [2.89, 3.138, 19.042]]}, "structure_relaxed_in_r2scan": {"lattice_angstrom": [[6.409, 0.0, 0.0], [0.0, 9.614, 0.0], [-2.683, -0.315, 35.273]], "species": ["Ir", "Ir", "Ir", "Ir", "Ir", "Ir", "Ir", "Ta", "Ir", "Ta", "Ir", "Ta", "P", "Ir", "Ir", "Ir", "Ir", "Ir", "P", "P", "P", "P", "P", "P", "B", "B", "B", "B", "B", "B", "P", "P", "P", "P", "P", "P", "B", "B", "B", "B", "B", "B", "P", "P", "P", "P", "P", "P", "B", "B", "B", "B", "B", "B", "P", "P", "P", "P", "P", "P", "B", "B", "B", "B", "B", "B", "P", "P", "P", "P", "P", "P", "B", "B", "B", "B", "B", "B", "P", "P", "P", "P", "P", "P", "B", "B", "B", "B", "B", "B", "P", "P", "P", "P", "P", "P", "B", "B", "B", "B", "B", "B", "P", "P", "P", "P", "P", "P", "B", "B", "B", "B", "B", "B", "P", "P", "P", "P", "P", "P", "B", "B", "B", "B", "B", "B", "P", "P", "P", "P", "P", "P", "P", "Ir", "Ir", "Ir", "Ir", "Ir", "Ir", "Ta", "Ir", "Ir", "Ta", "Ta", "Ir", "Ir", "Ir", "Ir", "Ir", "Ir", "Ta", "Ta", "Ta", "Ir", "Ir", "Ir", "Ir", "Ir", "Ir", "Ir", "Ir", "Ir", "Ta", "Ta", "Ta", "Ir", "Ir", "Ir"], "cartesian_positions_angstrom": [[3.447, 9.096, -14.896], [1.32, 2.64, -14.896], [3.453, 4.277, -14.886], [5.609, 5.86, -14.868], [1.331, 7.474, -14.822], [5.599, 1.042, -14.812], [3.424, 1.878, -13.53], [3.481, 6.545, -13.415], [1.342, 5.053, -13.443], [5.624, 3.474, -13.437], [5.6, 8.268, -13.431], [1.23, 0.312, -13.294], [3.609, 9.183, -12.576], [1.302, 2.659, -12.121], [3.56, 4.188, -12.096], [5.598, 5.96, -12.087], [1.466, 7.508, -11.998], [5.327, 1.008, -11.855], [4.782, 3.02, -10.401], [1.491, 9.473, -10.415], [1.584, 3.686, -10.12], [1.624, 6.136, -10.112], [4.863, 6.846, -10.121], [4.812, 9.246, -10.049], [6.334, 3.302, -9.136], [3.221, 3.198, -9.123], [3.116, 9.552, -9.151], [3.247, 6.41, -9.054], [0.035, 9.554, -9.06], [0.02, 6.44, -8.988], [3.153, 1.579, -8.021], [-0.009, 1.625, -8.029], [3.282, 4.795, -7.942], [6.337, 4.826, -7.907], [3.153, 8.002, -7.918], [0.058, 8.015, -7.858], [4.786, 1.6, -6.875], [1.58, 1.601, -6.846], [1.608, 4.801, -6.841], [4.8, 8.017, -6.801], [4.8, 4.811, -6.742], [1.616, 8.007, -6.731], [1.6, 3.199, -5.697], [1.609, 6.389, -5.656], [1.598, 0.018, -5.664], [4.798, 3.185, -5.678], [4.798, 6.42, -5.649], [4.802, 0.014, -5.69], [3.206, 0.012, -4.537], [3.198, 3.197, -4.542], [3.203, 6.407, -4.518], [6.402, 0.007, -4.537], [6.408, 3.197, -4.545], [6.41, 6.407, -4.527], [3.205, 1.602, -3.399], [3.205, 4.807, -3.399], [3.205, 8.012, -3.399], [6.409, 1.602, -3.399], [6.409, 4.807, -3.399], [6.409, 8.012, -3.399], [4.807, 8.012, -2.266], [4.807, 1.602, -2.266], [4.807, 4.807, -2.266], [1.602, 8.012, -2.266], [1.602, 1.602, -2.266], [1.602, 4.807, -2.266], [4.807, 9.614, -1.133], [4.807, 3.205, -1.133], [4.807, 6.409, -1.133], [1.602, 9.614, -1.133], [1.602, 3.205, -1.133], [1.602, 6.409, -1.133], [0.0, 6.409, 0.0], [0.0, 0.0, 0.0], [0.0, 3.205, 0.0], [3.205, 6.409, 0.0], [3.205, 0.0, 0.0], [3.205, 3.205, 0.0], [0.0, 8.012, 1.133], [0.0, 1.602, 1.133], [0.0, 4.807, 1.133], [3.205, 8.012, 1.133], [3.205, 1.602, 1.133], [3.205, 4.807, 1.133], [1.602, 4.807, 2.266], [1.602, 8.012, 2.266], [1.602, 1.602, 2.266], [4.807, 4.807, 2.266], [4.807, 8.012, 2.266], [4.807, 1.602, 2.266], [1.602, 6.409, 3.399], [1.602, 0.0, 3.399], [1.602, 3.205, 3.399], [4.807, 6.409, 3.399], [4.807, 0.0, 3.399], [4.807, 3.205, 3.399], [3.199, 3.206, 4.534], [3.197, 6.411, 4.529], [3.194, -0.007, 4.529], [0.003, 3.204, 4.548], [0.007, 6.411, 4.541], [0.011, -0.003, 4.538], [3.201, 4.818, 5.664], [3.193, 8.005, 5.669], [3.184, 1.592, 5.652], [0.006, 4.815, 5.684], [0.018, 8.014, 5.68], [0.007, 1.59, 5.68], [4.776, 1.579, 6.756], [4.804, 8.013, 6.766], [4.793, 4.831, 6.802], [1.619, 4.812, 6.822], [1.617, 1.595, 6.841], [1.613, 8.004, 6.86], [4.79, 3.177, 7.849], [4.759, 9.592, 7.891], [4.814, 6.468, 7.937], [1.628, 3.218, 7.961], [1.63, 6.384, 8.001], [1.611, 9.611, 8.021], [6.369, 3.208, 8.962], [6.3, 9.615, 9.026], [3.265, 3.199, 9.086], [0.001, 6.406, 9.101], [3.238, 6.439, 9.144], [3.268, 9.578, 9.184], [6.246, 1.648, 10.101], [3.718, 4.807, 10.144], [6.087, 4.735, 10.146], [6.335, 8.051, 10.166], [3.424, 1.618, 10.25], [3.197, 7.992, 10.473], [1.575, 1.355, 11.27], [5.016, 7.377, 11.942], [4.916, 2.149, 11.99], [1.086, 8.758, 12.006], [0.686, 4.003, 12.102], [2.935, 5.477, 12.148], [0.772, 6.366, 13.436], [5.047, 4.756, 13.419], [5.087, 9.568, 13.461], [2.892, 3.146, 13.464], [2.973, 7.922, 13.488], [0.802, 1.567, 13.566], [5.056, 2.348, 14.773], [0.812, 8.752, 14.801], [5.072, 7.146, 14.843], [2.949, 0.75, 14.904], [2.892, 5.575, 14.905], [0.772, 3.958, 14.918], [5.07, 9.543, 16.232], [0.773, 6.359, 16.232], [2.912, 3.141, 16.213], [0.774, 1.555, 16.254], [2.922, 7.949, 16.231], [5.036, 4.755, 16.216], [0.787, 8.746, 17.62], [2.913, 5.556, 17.652], [5.045, 2.342, 17.634], [5.052, 7.151, 17.653], [0.764, 3.956, 17.637], [2.912, 0.743, 17.645], [2.926, 7.95, 19.067], [5.051, 4.752, 19.075], [0.772, 1.542, 19.036], [5.048, 9.549, 19.046], [0.778, 6.366, 19.054], [2.907, 3.142, 19.033]]}}], "notes_on_the_results": {"notes": ["in cell 1 the two interfaces together are rich in the semiconductor's anions, as the search could choose among a face's endings and add atoms; a real contact with fewer to draw on could have another barrier", "the search could add or remove atoms at the chemical potentials given, as if from a reservoir, and the interface energy includes what that gained; had the two crystals been their only source, with pure elements left over, the same cells would give 2.67 J/m², or less if those elements reacted in turn"]}, "run_times": ["structure search with the learned potential PET-MAD (168 atoms): 1,096 s on 16 vCPUs (AMD EPYC).", "r²SCAN relaxation in our DFT code (168 atoms): 176 s on 16 vCPUs (Intel Xeon).", "r²SCAN single point in our DFT code (168 atoms): 527 s on 16 vCPUs (AMD EPYC)."]}